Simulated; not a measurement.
{"formula": "C10H9BrN4OS", "space_group": "P-1", "property": "refractive index and optical absorption", "method": {"name": "r²SCAN+rVV10 by independent particles, moved to HSE06's gap, without excitons, local fields, phonons or spin–orbit coupling", "program": "dft", "known_error": "In our tests on three crystals of molecules or rare-gas atoms the refractive index was 6 to 9% too high, partly because their relaxed cells are denser than the measured ones."}, "notes": ["Local fields, which are strong in a molecule or a molecular ion, would lower the index most along its bonds, and can halve the birefringence, though they hardly changed a carbonate's.", "The onsets rest on HSE06's gap, which is too narrow in such crystals, and leave out excitons, which lower a real edge and so take back much of that error, or reverse it. In our two tests, that gap lay 0.3 and 0.4 eV above the measured edge of absorption.", "Coordinates of k are in the reciprocal axes of the conventional cell.", "The remaining notes are on the crystal's structure and ground state.", "In a crystal of molecules, the gap in r²SCAN+rVV10 was typically 35 to 45% narrower than by G₀W₀ in our tests."], "structure": {"cell": {"a": 6.732, "b": 6.957, "c": 12.339, "alpha": 82.98, "beta": 87.71, "gamma": 82.46}, "sites": [["C", "2i", 0.0614, 0.2292, 0.4798], ["C", "2i", 0.0857, 0.2449, 0.7506], ["C", "2i", 0.1628, 0.1595, 0.8543], ["C", "2i", 0.1937, 0.2847, 0.9322], ["C", "2i", 0.1969, 0.9543, 0.8828], ["C", "2i", 0.2221, 0.6758, 0.4291], ["C", "2i", 0.2531, 0.2058, 0.0352], ["C", "2i", 0.2561, 0.88, 0.9884], ["C", "2i", 0.2704, 0.1433, 0.4624], ["C", "2i", 0.2829, 0.004, 0.0641], ["H", "2i", 0.0489, 0.4034, 0.7362], ["H", "2i", 0.1214, 0.8971, 0.744], ["H", "2i", 0.1678, 0.4414, 0.9092], ["H", "2i", 0.2802, 0.7234, 0.0099], ["H", "2i", 0.3021, 0.1383, 0.3756], ["H", "2i", 0.2969, -0.0029, 0.5069], ["H", "2i", 0.3285, 0.9436, 0.1459], ["H", "2i", 0.3571, 0.5515, 0.5787], ["H", "2i", 0.373, 0.2299, 0.4954], ["O", "2i", 0.1711, 0.8263, 0.8139], ["N", "2i", 0.0277, 0.7658, 0.4182], ["N", "2i", 0.0587, 0.135, 0.676], ["N", "2i", 0.0632, 0.6851, 0.5949], ["N", "2i", 0.2351, 0.6287, 0.538], ["S", "2i", 0.3987, 0.6447, 0.331], ["Br", "2i", 0.2993, 0.3687, 0.1422]], "relaxed_in": "r²SCAN+rVV10", "starting_structure": "a measured one from the Crystallography Open Database"}, "values": {"refractive_index_at_long_wavelengths": 1.87, "electronic_permittivity": 3.5, "refractive_index_at_589_nm": 1.95, "refractive_index_at_589_nm_by_polarisation": {"at 26° from a": 1.74, "at 28° from b": 1.91, "at 13° from c": 2.18}, "birefringence_at_long_wavelengths": 0.371, "birefringence_at_589_nm": 0.441, "abbe_number": 13, "onset_of_direct_absorption_at_1_per_μm_eV": 3.27, "onset_above_band_gap_eV": 0.07, "onset_of_direct_absorption_at_10_per_μm_eV": 3.29, "direct_absorption_at_589_nm_per_μm": 0, "efficiency_of_an_ideal_solar_cell_0.5_μm_thick_by_direct_absorption_percent": 2.4}, "ground_state": {"method": "r²SCAN+rVV10", "program": "dft", "energy_above_hull_meV_per_atom": 306, "magnetic_order": "none"}, "notes_on_the_results": {"notes": ["Every transition is moved up by 0.76 eV, which makes the least direct gap 3.27 eV, as in HSE06. The band gap in HSE06 is 3.19 eV, and without phonons nothing is absorbed between the two.", "The transition across r²SCAN+rVV10's least direct gap, at a point near k = (−0.24, 0.17, 0.29), is weak: its Kane energy 2|p|²/m is 0.25 eV, as a mean over polarisations. The first transition at that point whose mean Kane energy is 1 eV or more lies 1.29 eV higher. But absorption is strong just above that gap, so the transition across the least direct gap doesn't describe the edge.", "Some polarisation reaches 1 per μm at 3.27 eV, and at 3.63 eV all of them do, a spread of 0.36 eV. The first polarisation lies at 45° from b and the last at 38° from c, 84° apart.", "Up to 10 eV, the mean ε₂, smoothed by 0.1 eV, has peaks of 1.5 at 3.4 eV, 4.3 at 5.0 eV, 3.9 at 6.2 eV and 2.9 at 9.7 eV.", "Sunlight (AM1.5G) offers 1.1 mA/cm² above the band gap of 3.19 eV, of which a film 500 nm thick on a mirror, with no reflection at its front, absorbs 0.9 by direct transitions. With only the radiative loss of a perfect absorber with that gap, a film's efficiency would be 2.4%.", "The remaining notes are on the crystal's structure and ground state.", "Its volume ends 5% smaller than in the measured structure from which it began. The calculation leaves out thermal and zero-point expansion."]}, "run_times": {"this_property": ["HSE06 single point with band energies (52 atoms, 18 k-points, bands at 7 k-points): 41 s on 32 vCPUs (Intel Xeon).", "r²SCAN+rVV10 single point with independent-particle optics (52 atoms, 36 k-points, 18-point k-mesh for the optics, 221 bands, k·p interpolation between the k-points): 27 s on 16 vCPUs (AMD EPYC).", "r²SCAN+rVV10 single point with independent-particle optics (52 atoms, 36 k-points, 1 k-point for the optics, 75 empty bands): 31 s on 16 vCPUs (AMD EPYC).", "Together these used 37 vCPU-minutes."]}}